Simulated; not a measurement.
{"formula": "CsSeO2Cl", "space_group": "P2_1/m", "property": "effective masses", "method": {"name": "r²SCAN without spin–orbit coupling or phonons, as the bare bands' conductivity masses, averaged over each edge's carriers at 300 K", "program": "The DFT code and BoltzTraP2 26.3.1", "known_error": "In our tests against HSE06 with spin–orbit coupling, r²SCAN's mean masses were 8% off for the electrons of 12 semiconductors and 13% off for the holes of nine, which were mostly too light."}, "notes": ["A carrier's mass is the harmonic mean over directions.", "The distance to the next band is the least at one k-point, among the states within 0.1 eV of the edge.", "Coordinates of k are in the reciprocal axes of the conventional cell.", "The remaining notes are on the crystal's structure and ground state.", "The gap in r²SCAN is typically 20 to 30% too narrow, by our tests."], "values": {"electron_mass_mₑ": 0.72, "electron_masses_by_direction_mₑ": {"along a": 0.25, "along b": 6.0, "normal to the ab plane": 38}, "electron_density_of_states_mass_mₑ": 2.8, "effective_density_of_conduction_states_at_300_K_per_cm3": 1.2e+20, "conduction_bottom_at": "zone-boundary point k = (0.5, 0, 0)", "distance_to_the_next_conduction_band_eV": 0.01, "hole_mass_mₑ": 1.3, "hole_masses_by_direction_mₑ": {"along a": 0.45, "along b": 20, "normal to the ab plane": 21}, "hole_density_of_states_mass_mₑ": 5.6, "effective_density_of_valence_states_at_300_K_per_cm3": 3.3e+20, "valence_top_at": "zone-boundary point k = (0.5, 0, −0.5)", "distance_to_the_next_valence_band_eV": 0.0}, "structure": {"cell": {"a": 5.33, "b": 6.258, "c": 8.152, "beta": 99.07}, "sites": [["Cs", "2e", 0.2083, 0.25, 0.3184], ["Se", "2e", 0.3157, 0.25, 0.8066], ["Cl", "2e", 0.7917, 0.25, 0.9028], ["O", "4f", 0.2889, 0.0393, 0.6862]], "relaxed_in": "r²SCAN", "starting_structure": "a calculated one from the Open Quantum Materials Database"}, "ground_state": {"method": "r²SCAN", "program": "dft", "energy_above_hull_meV_per_atom": 0, "magnetic_order": "none"}, "run_times": {"this_property": ["r²SCAN single point with band energies, 2 runs (10 atoms, 36 k-points): 6 s (bands at 1 k-point) and 14 s (bands at 65 k-points) on 4 vCPUs (AMD EPYC).", "r²SCAN single point with band energies, 5 runs (10 atoms, 36 k-points): from 9 s (bands at 258 k-points) to 26 s (bands at 320 k-points) on 16 vCPUs, summing to 84 s.", "BoltzTraP2, band interpolation and Boltzmann transport (10 atoms, 4 bands, 722 irreducible k-points): 31 s on 4 vCPUs (Intel Xeon).", "Together these used 26 vCPU-minutes."]}}